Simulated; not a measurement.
{"formula": "Sr3BiAlO6", "space_group": "P2_1/c", "property": "spin–orbit splittings at the band edges", "method": {"name": "r²SCAN with spin–orbit coupling", "program": "dft", "known_error": "In our tests on 11 semiconductors with no atom heavier than tellurium, r²SCAN's split-off energies were typically 5% under the measured ones (in Carrier and Wei, arXiv:cond-mat/0403409), while its gaps are usually too narrow, and its spin splittings have had only one test against measurement (Sakano et al., arXiv:1205.3005)."}, "notes": ["The bands, and so the gap, were made self-consistent with spin–orbit coupling, with no atom moved.", "The crystal has an inversion, which with time reversal keeps every level twofold, so no band's spins are split.", "Coordinates of k are in the reciprocal axes of the conventional cell.", "The remaining notes are on the crystal's structure and ground state.", "With spin–orbit coupling a gap in r²SCAN is usually too narrow, so it needn't be nearer the real one than the gap without."], "caution": "The crystal's structure or ground state is in some doubt; see the notes after the results.", "values": {"r²SCAN_gap_without_the_coupling_eV": 2.18, "r²SCAN_gap_with_the_coupling_eV": 1.88, "valence_top_at": "Γ", "conduction_bottom_at": "near k = (0.46, 0.5, −0.02)", "valence_spin_splitting_meV": 0, "valence_spin_splitting_coefficient_α_eV_Å": 0, "conduction_spin_splitting_meV": 0, "conduction_spin_splitting_coefficient_α_eV_Å": 0}, "structure": {"cell": {"a": 5.231, "b": 23.745, "c": 7.386, "beta": 134.68}, "sites": [["Sr", "4e", 0.2296, 0.1741, 0.2257], ["Sr", "4e", 0.2335, 0.1748, 0.7282], ["Sr", "4e", 0.2569, 0.5589, 0.2618], ["Bi", "4e", 0.2587, 0.5591, 0.7483], ["Al", "4e", 0.2685, 0.7397, 0.2721], ["O", "4e", 0.1585, 0.0628, 0.1522], ["O", "4e", 0.2309, 0.2496, 0.9775], ["O", "4e", 0.2662, 0.6605, 0.2693], ["O", "4e", 0.2687, 0.7497, 0.5223], ["O", "4e", 0.2804, 0.6464, 0.782], ["O", "4e", 0.3229, 0.0519, 0.7415]], "relaxed_in": "r²SCAN", "starting_structure": "a guess, made by putting other elements into another crystal's structure, and relaxing or resizing it with learned potentials"}, "ground_state": {"method": "r²SCAN", "program": "dft", "energy_above_hull_meV_per_atom": 0, "magnetic_order": "none"}, "notes_on_the_results": {"notes": ["Without the coupling, neither edge is a threefold level that lies clear of the other bands, so no split-off energy is given.", "The remaining notes are on the crystal's structure and ground state.", "The ground state's band edges weren't searched for again with spin–orbit coupling, so its gap with that may be too wide.", "Without spin–orbit coupling, a wide gap in r²SCAN of an oxide of Bi is typically within about 10% of the measured edge of absorption."]}, "run_times": {"this_property": ["r²SCAN+SOC single point with band energies (44 atoms, 18 k-points, with a search for the band edges over many further k-points): 51 s on 16 vCPUs (AMD EPYC)."]}}